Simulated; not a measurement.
{"material": "amorphous WO₃", "defect": "interstitial F", "method": "These results are calculated by density functional theory, in the hybrid HSE06 unless a key names another functional. The film is modelled by 6 periodic cells, with no surface, which were chosen from 7 for a low energy and a wide gap. First the learned potential PET-MAD-S 1.6 quenched them from the melt at about 70 K/ps, with springs to keep hot anions from pairing. r²SCAN then aged each by keeping whichever of over 100 local disturbances lowered it, and r²SCAN+rVV10 relaxed it to zero stress. Plain r²SCAN then relaxed its atoms once more. Each site is a random hollow of a cell. The film only relaxes about the defect, and isn't melted or annealed with it, so an impurity that was there during growth may be bonded otherwise. The search can move the defect by a bond or more, and to another place at each charge. Our plane-wave PAW DFT code relaxed each charge at fixed volume and spin, first in r²SCAN (500 eV) from distorted starts and from the neighbouring charges' structures, and then in HSE06 (450 eV) from the best of those, at Γ. Spin–orbit coupling and zero-point motion are left out. Charged cells have Kumagai and Oba's correction, and vertical levels that of Gake et al., both in our own code, with the film's dielectric constants from perturbation theory in r²SCAN, at Γ in one to three of its cells.", "known_error": "In our tests, mostly on vacancies, H and main-group guests in oxides and nitrides, a site's thermodynamic level in HSE06 moved by 0.05 eV in VASP at the same structures (root mean square), by 0.2 in a cell four times as large, and by 0.2 with 60% more starts, which moved a mean of six sites by 0.1. Most hardly moved, and a few by 1 eV or more. Those starts moved HSE06's vertical levels by 0.4 eV, and formation energies in both HSE06 and r²SCAN by 0.2, apart from two sites in Si₃N₄. Where we compared them, HSE06's gaps of such cells lay from about 1.5 eV under measured ones (SiO₂ and AlN) to about 1 over (Nb₂O₅), so whether a level near an edge is in a real film's gap isn't settled.", "check_against_measurements": "In HSE06, eleven vertical levels in amorphous oxides were 0.9 eV from measured absorption, photoemission and detrapping energies (root mean square), which misses our bar of 0.6, though an absorption also has the attraction that these leave out. The error in a change was 1.2 eV, against 2.1 for predicting none. HSE06's thermodynamic levels in two silicate glasses failed against redox potentials in melts: under 80% of pairs were in order, and changes were worse than predicting none. A melt compensates each charge and these cells don't, and the errors follow the defect's charge, by about 1 eV for each unit.", "definitions": "A level is the Fermi level at which two relaxed charges are equal in energy, whatever barrier lies between them. A vertical level keeps the atoms of its first charge, and has no attraction between electron and hole. Each method's edges are its own highest filled and lowest empty levels of the same cell with nothing added. They can be tail states, and they and the film's own traps can lie on the miscoordinated atoms that a fast quench leaves. U is the level at which a charge gains an electron less that at which it loses one. It is given only at sites where every carrier is on or beside the defect, so its mean needn't be the difference of the mean levels. A carrier counts as spread if under about half of it lies in a sphere of 15 atoms' volume. So small a cell can't hold a shallow, hydrogen-like state. A state with no unpaired electron is spin-restricted. Each method has its own state of each charge, which is the lowest that it found, except that one with a spread carrier has to be 0.7 eV lower to count, and one with a carrier trapped elsewhere 0.5 eV. Charges that weren't tried can be lower, as the film itself can trap further carriers. A bond is any contact within 0.45 Å of the covalent radii's sum that no third atom bridges at over 80°. Formation energies have the Fermi level at the method's own valence edge, and exchange atoms with F₂ molecules. They leave out what the glass itself gained, where undoing the defect shows a gain. An atom's spin or share is that in its Voronoi cell.", "charges_tried": ["0", "−1"], "site": "1 of 6", "place_angstrom": [0.69, 12.0, 14.03], "the_host_cells_atoms_by_number_of_bonds_in_r2scan": {"O": {"1": 15, "2": 64, "3": 2}, "W": {"4": 1, "5": 11, "6": 15}}, "structure_before_relaxing_made_from_the_r2scan_host": {"lattice_angstrom": [[7.698, -0.561, 0.898], [-0.561, 14.321, 0.004], [0.907, 0.011, 14.801]], "positions_angstrom": {"O1": [1.35, 9.5, 7.92], "O2": [3.73, 1.76, 2.95], "O3": [6.06, 6.35, 1.94], "O4": [3.58, 9.76, 12.14], "O5": [6.29, 10.19, 11.89], "O6": [10.1, 3.61, 9.81], "O7": [5.3, 1.0, 10.21], "O8": [7.81, 2.11, 10.06], "O9": [10.26, 9.09, 4.66], "O10": [-0.92, -0.09, 4.93], "O11": [8.85, 5.37, 15.01], "O12": [6.98, 7.35, 10.54], "O13": [1.47, 10.93, 5.85], "O14": [10.16, 1.88, 11.82], "O15": [6.04, 0.47, 13.98], "O16": [12.64, 7.96, 5.04], "O17": [3.41, 7.59, 2.33], "O18": [2.94, 11.73, 7.85], "O19": [9.33, 4.67, 7.25], "O20": [7.71, 2.51, 12.82], "O21": [6.68, 5.74, 7.9], "O22": [13.32, 10.51, 4.89], "O23": [8.38, 12.3, 5.19], "O24": [4.68, 11.65, 13.75], "O25": [2.79, 12.42, 12.19], "O26": [9.25, 10.91, 2.98], "O27": [7.54, -0.59, 10.08], "O28": [14.45, 11.84, 2.8], "O29": [15.32, 9.04, 5.65], "O30": [7.5, 1.92, 3.49], "O31": [13.77, 7.51, 7.34], "O32": [2.96, 8.09, 13.92], "O33": [8.05, 4.69, 2.91], "O34": [3.86, 0.63, 12.33], "O35": [0.86, 11.74, 9.44], "O36": [11.8, 11.4, 2.44], "O37": [4.53, 11.26, 10.05], "O38": [1.59, 0.71, 1.72], "O39": [5.66, 7.35, 14.58], "O40": [6.41, 5.96, 4.95], "O41": [5.16, 14.16, 3.34], "O42": [6.26, 4.53, 14.89], "O43": [10.97, 11.66, 4.98], "O44": [2.15, 10.61, 14.28], "O45": [1.21, 7.3, 3.85], "O46": [2.71, 8.28, 6.01], "O47": [2.48, 6.06, 0.59], "O48": [1.61, 8.01, 11.43], "O49": [3.02, 2.79, 6.29], "O50": [3.92, 9.3, 8.51], "O51": [3.57, -0.01, 6.26], "O52": [0.04, 13.15, 12.0], "O53": [5.75, 1.41, 7.74], "O54": [0.39, 8.53, 13.76], "O55": [9.5, 4.7, 12.18], "O56": [-0.97, 11.02, 7.58], "O57": [8.79, 0.45, 14.3], "O58": [4.68, 4.62, 6.33], "O59": [1.46, 1.26, 4.37], "O60": [5.32, 12.97, 8.17], "O61": [3.41, 4.15, 13.48], "O62": [2.15, 3.82, 3.98], "O63": [4.08, 6.82, 7.68], "O64": [5.48, 3.75, 3.25], "O65": [5.77, 1.68, 1.38], "O66": [7.61, 4.64, 10.55], "O67": [0.95, 3.47, 14.45], "O68": [15.32, 14.36, 8.68], "O69": [1.82, 7.13, 9.02], "O70": [3.18, 13.22, 14.75], "O71": [7.22, 6.05, 12.89], "O72": [12.82, 10.08, 7.37], "O73": [0.56, 13.01, 6.88], "O74": [9.86, 2.79, 2.2], "O75": [5.25, 1.82, 5.08], "O76": [3.35, 1.48, 8.54], "O77": [2.06, 13.84, 10.21], "O78": [3.59, 6.15, 4.65], "O79": [10.97, 9.08, 1.63], "O80": [5.22, 13.01, 11.88], "O81": [1.01, 10.56, 11.9], "W82": [2.88, 4.51, 5.45], "W83": [3.47, 1.08, 10.26], "W84": [5.54, 6.21, 6.75], "W85": [8.1, 6.28, 11.2], "W86": [1.76, 9.12, 12.82], "W87": [7.0, 0.78, 9.23], "W88": [1.99, 2.05, 2.68], "W89": [13.01, 11.81, 3.7], "W90": [4.63, 11.38, 8.18], "W91": [3.36, 11.4, 15.31], "W92": [4.3, 1.49, 6.63], "W93": [13.62, 8.93, 6.13], "W94": [6.47, 5.24, 3.3], "W95": [7.61, 1.66, 14.37], "W96": [0.75, 11.34, 7.63], "W97": [2.8, 7.82, 4.11], "W98": [1.26, 12.29, 11.23], "W99": [5.77, 1.7, 3.2], "W100": [4.83, 11.04, 11.89], "W101": [2.71, 8.23, 7.85], "W102": [3.22, 7.78, 0.5], "W103": [7.18, 5.96, 14.72], "W104": [0.7, -0.03, 5.43], "W105": [4.22, 13.72, 13.23], "W106": [9.05, 3.36, 11.13], "W107": [2.44, 4.53, 14.81], "W108": [9.48, 10.79, 4.98], "F109": [0.69, 12.0, 14.03]}}, "gap_in_hse06_ev": 3.86, "gap_in_r2scan_ev": 2.8, "levels": [{"charges": "0/−1", "above_valence_edge_in_hse06_ev": 1.16, "below_conduction_edge_in_hse06_ev": 2.69, "above_valence_edge_in_r2scan_ev": 0.45, "notes_on_hse06": ["Here the spin changes on the atoms beside the F, and hardly on the F itself."]}], "vertical_levels": [{"from_charge": "0", "to_charge": "−1", "above_valence_edge_in_hse06_ev": 3.0, "below_conduction_edge_in_hse06_ev": 0.85}], "states_in_hse06": [{"charge": "0", "unpaired_electrons": 1, "carriers": "on or beside the defect", "lowest_of_the_charges_tried_at_fermi_levels": "below 1.16 eV", "formation_energy_in_hse06_ev": -0.33, "formation_energy_in_r2scan_ev": -0.71, "bonds_of_the_added_F": "W at 1.87 Å", "atoms_with_most_spin": [{"atom": "O22", "spin": 0.82, "from_the_added_atom_angstrom": 2.5, "bonds": "W at 2.01, W at 2.14 Å"}, {"atom": "O29", "spin": 0.16, "from_the_added_atom_angstrom": 3.3, "bonds": "W at 1.79, W at 2.21 Å"}], "unpaired_electrons_tried_in_either_method": [1], "starts": {"HSE06": 1, "r²SCAN": 25}, "largest_force_ev_per_angstrom": 0.032, "relaxed_positions_of_atoms_that_moved_over_0.15_angstrom": {"O5": [6.28, 10.1, 12.08], "O9": [10.02, 8.98, 4.67], "O10": [-0.73, -0.11, 4.92], "O16": [12.56, 8.16, 5.13], "O18": [2.9, 11.63, 8.02], "O22": [13.58, 10.83, 5.3], "O23": [8.71, 12.41, 5.26], "O25": [2.88, 12.4, 12.04], "O28": [14.48, 11.95, 2.68], "O29": [15.27, 9.26, 5.64], "O31": [13.9, 7.46, 7.29], "O36": [11.75, 11.68, 2.3], "O37": [4.75, 11.2, 10.08], "O39": [5.64, 7.42, 14.72], "O41": [5.19, 13.97, 3.29], "O43": [11.19, 11.33, 4.9], "O45": [1.17, 7.15, 3.99], "O50": [3.9, 9.22, 8.66], "O56": [-0.89, 10.82, 7.46], "O60": [5.28, 12.85, 8.04], "O72": [12.64, 9.91, 7.46], "O75": [5.21, 1.65, 5.06], "W89": [13.07, 11.54, 3.49], "W99": [5.8, 1.45, 3.17], "W104": [0.84, 0.04, 5.47], "F109": [-1.29, 10.85, 16.1]}}, {"charge": "−1", "unpaired_electrons": 0, "lowest_of_the_charges_tried_at_fermi_levels": "above 1.16 eV", "formation_energy_in_hse06_ev": 0.83, "formation_energy_in_r2scan_ev": -0.25, "correction_included_in_hse06_ev": 0.01, "bonds_of_the_added_F": "W at 1.88 Å", "unpaired_electrons_tried_in_either_method": [0], "starts": {"HSE06": 1, "r²SCAN": 13}, "largest_force_ev_per_angstrom": 0.03, "relaxed_positions_of_atoms_that_moved_over_0.15_angstrom": {"O5": [6.28, 10.1, 12.04], "O16": [12.6, 8.14, 5.01], "O17": [3.26, 7.57, 2.37], "O22": [13.54, 10.72, 5.13], "O25": [2.88, 12.4, 12.05], "O28": [14.51, 11.97, 2.74], "O36": [11.69, 11.6, 2.35], "O37": [4.72, 11.19, 10.06], "O38": [1.74, 0.65, 1.72], "O41": [5.15, 13.97, 3.24], "O43": [11.04, 11.47, 4.9], "O45": [1.16, 7.25, 4.06], "O56": [-0.87, 10.81, 7.54], "O75": [5.22, 1.64, 5.05], "W89": [13.11, 11.46, 3.52], "W99": [5.78, 1.42, 3.16], "F109": [-1.25, 10.84, 15.86]}}]}